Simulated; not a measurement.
{"formula": "GdPt", "space_group": "Pnma", "property": "an error bar on a formation energy", "method": {"name": "BEEF-vdW's ensemble, starting from the crystal as relaxed in r²SCAN", "program": "VASP 6.6.1", "settings": {"compare": "elements"}, "run_in": "BEEF-vdW", "as_run": ["Energies in BEEF-vdW, by VASP. Each spread is one standard deviation over its ensemble of functionals, with the structures and densities held.", "The crystal was relaxed again in BEEF-vdW, from its ground state's magnetic order, and its volume grew by 4.2%."], "by_quantity": ["formation energy: BEEF-vdW, with its ensemble's spread"], "in_general": "The crystal, its elements and competing phases are relaxed in BEEF-vdW, which has an ensemble of variants (Wellendorff et al., 2012). All variants are GGAs with the same dispersion, so their spread misses shared errors. Of our 124 nonmagnetic compounds, 65% had a measured enthalpy within one spread. BEEF-vdW's formation enthalpies averaged 0.18 eV per atom too shallow for insulators, 0.12 for carbides, nitrides and borides, and about right for intermetallics. VASP gives the energies, their parts, forces and stresses, and ASE makes the ensemble's members from the parts. Our own scripts step the structures to their minima, take differences between phases, and work out the members' spread and shares."}, "notes": ["Energies in BEEF-vdW, by VASP. Each spread is one standard deviation over its ensemble of functionals, with the structures and densities held.", "It wasn't set against any competing phase.", "All the ensemble's functionals are GGAs, so its spread leaves out what a U or exact exchange would do to d or f electrons with moments. Our 124 test compounds had no moments."], "structure": {"cell": {"a": 7.174, "b": 4.492, "c": 5.612}, "sites": [["Gd", "4c", 0.1824, 0.25, 0.1408], ["Pt", "4c", 0.0442, 0.25, 0.6548]], "relaxed_in": "r²SCAN", "starting_structure": "a measured one from the Crystallography Open Database"}, "values": {"formation_energy_in_BEEF-vdW_in_eV_per_atom": -1.219, "spread_of_the_formation_energy_over_BEEF-vdW's_ensemble_in_eV_per_atom": 0.162}, "notes_on_the_results": {"notes": ["The crystal was relaxed again in BEEF-vdW, from its ground state's magnetic order, and its volume grew by 4.2%.", "Formation energy: −1.219 eV per atom, with a spread of 0.162, from hcp Gd (space group P6_3/mmc, antiferromagnetic in BEEF-vdW, unlike the real metal) and fcc Pt (space group Fm-3m, ferromagnetic in BEEF-vdW, unlike the real metal)."], "on_the_method": {"uncertainty_of_the_calculation": {"formation energy": "0.16 eV per atom"}}}, "run_times": {"this_calculation": ["VASP, BEEF-vdW single point, 2 runs (8 atoms, spin-polarised): 1.9 min (36 k-points, light settings) and 5.7 min (240 k-points) on 16 vCPUs (Intel Xeon).", "The learned potential PET-OMat, finite-difference Hessian to precondition DFT's relaxation (8 atoms): 9 s on 4 vCPUs (AMD EPYC).", "VASP, BEEF-vdW relaxation (8 atoms, 120 k-points, spin-polarised, 4 steps): 14 min on 16 vCPUs (Intel Xeon).", "VASP, BEEF-vdW single point with its error ensemble, 3 runs (spin-polarised): from 28 s (1 atom, 19×19×19 k-mesh) to 9.2 min (8 atoms, 240 k-points) on 16 vCPUs, summing to 13 min.", "Together these used 9.0 vCPU-hours."]}}